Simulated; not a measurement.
{"formula": "C3H10Mn2N2Se2", "space_group": "Cmc2_1", "property": "magnetic ordering temperature, exchange couplings and magnons", "method": {"name": "r²SCAN linear response, with a classical Monte Carlo", "program": "The DFT code and UppASD 6.0.2", "known_error": "On insulators it came within a fifth of the measured ordering temperature for 10 of 16 in our first test, but within a quarter for only 3 of 11 in a second, where it gave 0.5 to 5 times the measured one."}, "notes": ["These values belong to the calculated collinear order, which may well not be the real one, and another order would have others.", "The spins are turned slightly, with all the electrons free to relax, and the energy is mapped on E = −Σ J e·e over pairs of unit vectors, so a positive J favours parallel spins.", "The response is on a k-mesh of 60 points, with 392 empty bands and a smearing of 0.05 eV.", "The model leaves out anisotropy, which can hold a collinear order against a small gain.", "The Curie–Weiss temperature is much rougher than an ordering temperature, and can have the wrong sign where couplings compete.", "A coupling's neighbours are the number of such pairs that an atom of its first site has, on average.", "With the same couplings, quantum spins S would have mean-field and Curie–Weiss temperatures (S + 1)/S times as large as these classical ones.", "For Cr, Mn, Fe and Ni, r²SCAN's couplings are about 1.1 to 1.7 times too strong (judging by Alaei et al., arXiv:2504.15764). Classical spins order too low, which partly hides that in the temperature.", "The remaining notes are on the crystal's structure and ground state.", "Without a U, the gap in r²SCAN+rVV10 of a compound with moments on an open d shell can be several times too narrow.", "r²SCAN+rVV10 can choose the wrong magnetic order, or give one to a crystal that really has none."], "caution": "Some of these results are doubtful; see the notes after them.", "structure": {"cell": {"a": 20.244, "b": 6.594, "c": 6.54}, "sites": [["N", "8b", 0.1247, 0.1946, 0], ["H", "4a", 0, 0.0116, 0.0043], ["H", "4a", 0, 0.2136, 0.182], ["H", "8b", 0.0608, 0.4311, 0.93], ["H", "8b", 0.0611, 0.231, 0.7531], ["H", "8b", 0.1293, 0.0405, -0.0137], ["H", "8b", 0.1278, 0.2256, 0.1532], ["Mn", "8b", 0.2101, 0.3426, 0.8643], ["C", "4a", 0, 0.1775, 0.0181], ["C", "8b", 0.0614, 0.2655, 0.9168], ["Se", "8b", 0.184, 0.3026, 0.4881]], "relaxed_in": "r²SCAN+rVV10", "starting_structure": "a measured one from the Crystallography Open Database"}, "values": {"neel_temperature_K": null, "mean_field_temperature_K": null, "curie_weiss_temperature_K": -573, "model_keeps_the_order": false, "magnon_bandwidth_meV": null, "mean_spins_with_what_they_induce_μB": {"Mn": 4.88}, "chief_couplings": [{"pair": "Mn–Mn", "distance_Å": 3.67, "neighbours": 2, "spins": "opposed", "J_meV": -30.0}, {"pair": "Mn–Mn", "distance_Å": 3.85, "neighbours": 2, "spins": "opposed", "J_meV": -23.7}, {"pair": "Mn–Mn", "distance_Å": 3.87, "neighbours": 2, "spins": "parallel", "J_meV": -19.4}, {"pair": "Mn–Mn", "distance_Å": 8.5, "neighbours": 1, "spins": "opposed", "J_meV": -0.2}]}, "ground_state": {"method": "r²SCAN+rVV10", "program": "dft", "energy_above_hull_meV_per_atom": 57, "magnetic_order": "antiferromagnetic"}, "notes_on_the_results": {"notes": ["In this calculation it is an insulator.", "All of one atom's couplings add up to: Mn +69.2 meV. In such a sum each counts as positive where it favours this order. The model fades them out between 7 and 14 Å, and each sum is of the faded ones, though the chief couplings are given whole. In the model, parallel spins lie 109 meV per spin above this order, with the structure held.", "Cooled in UppASD, the model ends in a spiral or canted state, 3.4 meV per spin below this order. That gain is 9.0% of the cooled state's energy. In that state the Mn–Mn pairs at 3.85 Å that are opposed in this order have a mean cosine of −0.58, and the Mn–Mn pairs at 3.87 Å that are parallel in this order have a mean cosine of −0.07.", "In a classical Monte Carlo (UppASD) the cooled state orders at 81 K, against 293 K in mean field. Since that state isn't the collinear order that was calculated, neither of its temperatures is given as a value. Couplings from small turns may not hold so far from the calculated order, so they suggest only that turning some spins would lower it. In one direction its order has next to no stiffness, since its layers or chains are hardly coupled or since couplings cancel, and a lone layer or chain of such spins never quite orders. So the Monte Carlo's figure is only an estimate: the temperature at which the order spreads across the finite sample that was simulated, or across one of its layers. Whether and where the real crystal orders would depend on its anisotropy and on quantum fluctuations, which are left out.", "The remaining notes are on the crystal's structure and ground state.", "A non-collinear magnetic order, of which none was calculated, is likely to be lower."]}, "run_times": {"this_property": ["r²SCAN single point (38 atoms, 36 k-points, spin-polarised, light settings): 13 s on 16 vCPUs (AMD EPYC).", "r²SCAN single point with exchange couplings (38 atoms, 60 k-points, spin-polarised): 11 min on 16 vCPUs (AMD EPYC).", "UppASD, classical Heisenberg Monte Carlo temperature scan with the model's ground state (4 spins and 216 couplings per cell, supercells of some thousands of spins): 2.2 min on 16 vCPUs (AMD EPYC).", "Together these used 3.6 vCPU-hours."]}}